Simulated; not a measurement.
{"material": "ScRh on Ge(110)", "family": "metallic compounds on silicon and germanium", "design": {"semiconductor": "Ge", "face": "(110)", "contact": "ScRh"}, "name": "ScRh on Ge(110)", "semiconductor": "Ge", "semiconductor_face": "(110)", "contact": "ScRh", "contact_structure": "relaxed from COD 2310892", "contact_space_group": "Pm-3m", "spin": "none, so any magnetic order is left out", "terminating_element": null, "segregated_element": null, "method": "Periodic cells of alternating semiconductor and contact, each with two interfaces and its own orientation of the contact, which takes the strain. The learned potential PET-MAD chose each cell's endings and arrangement. Our DFT code then relaxed all but the semiconductor's middle in r²SCAN (PAW, 480 eV). A barrier joins r²SCAN's Fermi level to the bulk's HSE06 band edges through the electrostatic potential in that middle, with spin–orbit coupling in the valence edge. It and the interface energy are means of the cell's two interfaces. The interface energy is against the bulk semiconductor and the strained contact, whose strain energy is the learned potential's, at the chemical potentials given, which are in the middle of any range that is left free, and against the pure element for any added atoms. That with no reservoir has each cell at the potentials that favour it least, of those that the two crystals allow. A relaxation has settled once its forces are under 0.12 eV/Å and the next step promises under 0.03 eV, or once they are under 0.35 eV/Å and two steps have gained under 0.03 eV.", "check_against_measurements": {"summary": "This method failed its comparison with measurements on such contacts. Against published barriers of 12 compound contacts on Si and Ge, half of them sputtered nitrides and most with one reading, it was 0.30 eV off (root mean square). The difference between two contacts was 0.36 eV off, which is worse than the 0.26 eV of predicting none, and had the right sign in only 7 of 18 pairs that differ by 0.2 eV or more. Three of the nitrides, including the worst miss, had an amorphous layer at the interface, which the calculation lacks, but it fails without them too. SiGe and interface energies are unchecked. So these values are this method's, and aren't known to be a real contact's.", "properties": {}}, "known_limit": "In the comparison with measurements, six of the seven contacts on Ge whose electron barriers were calculated under 0.35 eV measure 0.49 to 0.60 eV. So a low calculated electron barrier on Ge, or a high one for holes, is probably not a real contact's.", "notes": ["every interface is clean and at 0 K; the search lets the outer 3 to 4 Å of each crystal mix, which for a reactive metal can take up most or all of the contact, as that may be only 11 Å thick", "the search is short and can miss the lowest arrangement, and the barriers have no image lowering or band bending", "the k-mesh is shifted to leave out the zone's centre, so states at a band's very edge aren't sampled; a negative barrier means that the Fermi level lies in the band, and its size is rough", "VASP supplied the band edges' small steps from the k-mesh to the true extrema, and the spin–orbit shift"], "caution": "Some of these results are doubtful; see the notes after them.", "electron_barrier_eV": 0.35, "hole_barrier_eV": 0.3, "hse06_band_gap_eV": 0.65, "interface_energy_J_per_m2": 0.4, "interface_energy_with_no_reservoir_J_per_m2": 0.96, "values_are": "means over the cells", "cells_without_a_result": 0, "barrier_standard_error_eV": 0.07, "barrier_standard_error_is": "from the difference between a cell's two interfaces", "chemical_potentials_against_the_elements_eV": {"Ge": 0.0, "Sc": -1.09, "Rh": -1.09}, "cells": [{"contact_face": "(110)", "contact_strains_percent": [2.1, 2.1], "area_angstrom2": 45.6, "formula": "Ge52Rh16Sc19", "electron_barrier_eV": 0.43, "hole_barrier_eV": 0.23, "interface_energy_J_per_m2": 0.35, "rough_electron_barriers_at_the_semiconductors_upper_and_lower_faces_from_the_field_in_its_middle_eV": [0.26, 0.6], "depth_of_the_deepest_atom_whose_bonding_differs_from_the_bulks_angstrom": 4.0, "k_mesh": [6, 4, 1], "largest_force_eV_per_angstrom": 0.064, "relaxation_settled": true, "thickest_mixed_layer_angstrom": 4.1, "contact_atoms": 35, "contact_atoms_over_3.6_angstrom_from_the_semiconductors": 14, "structure_from_the_learned_potential": {"lattice_angstrom": [[0.0, 5.676, 0.0], [-8.027, 0.0, 0.0], [1.837, 1.115, 38.859]], "species": ["Sc", "Sc", "Sc", "Rh", "Rh", "Rh", "Ge", "Rh", "Rh", "Sc", "Sc", "Sc", "Ge", "Ge", "Ge", "Ge", "Ge", "Ge", "Ge", "Ge", "Ge", "Ge", "Ge", "Ge", "Ge", "Ge", "Ge", "Ge", "Ge", "Ge", "Ge", "Ge", "Ge", "Ge", "Ge", "Ge", "Ge", "Ge", "Ge", "Ge", "Ge", "Ge", "Ge", "Ge", "Ge", "Ge", "Ge", "Ge", "Ge", "Ge", "Ge", "Ge", "Ge", "Ge", "Ge", "Ge", "Sc", "Ge", "Ge", "Ge", "Sc", "Ge", "Rh", "Sc", "Sc", "Ge", "Ge", "Rh", "Ge", "Rh", "Rh", "Sc", "Rh", "Sc", "Sc", "Sc", "Sc", "Sc", "Rh", "Rh", "Rh", "Sc", "Sc", "Sc", "Rh", "Rh", "Rh"], "cartesian_positions_angstrom": [[-0.39, 2.555, -16.658], [-5.615, 4.544, -16.655], [-3.006, 0.714, -16.598], [-3.007, 3.549, -16.573], [-5.708, 1.696, -16.518], [-0.3, 5.4, -16.517], [-7.018, 3.55, -14.533], [-1.584, 1.666, -14.471], [-4.425, 5.433, -14.473], [-4.256, 2.49, -14.259], [-1.753, 4.607, -14.263], [-7.018, 0.713, -14.143], [-1.959, 2.692, -12.206], [-4.054, 4.407, -12.209], [-6.04, 2.77, -12.038], [-7.999, 4.334, -12.04], [-2.012, 1.433, -10.081], [-4.006, 5.662, -10.08], [-0.004, 0.017, -10.004], [-6.013, 1.404, -10.007], [-2.011, 2.83, -8.047], [-4.006, 4.264, -8.047], [-6.013, 2.84, -8.02], [-0.004, 4.253, -8.019], [-6.02, 1.419, -6.02], [-2.007, 1.419, -6.02], [-4.013, 0.0, -6.02], [0.0, 0.0, -6.02], [-4.013, 4.257, -4.013], [0.0, 4.257, -4.013], [-2.007, 2.838, -4.013], [-6.02, 2.838, -4.013], [-2.007, 1.419, -2.007], [-6.02, 1.419, -2.007], [0.0, 0.0, -2.007], [-4.013, 0.0, -2.007], [0.0, 4.257, 0.0], [-4.013, 4.257, 0.0], [-6.02, 2.838, 0.0], [-2.007, 2.838, 0.0], [-6.02, 1.419, 2.007], [-2.007, 1.419, 2.007], [-4.013, 0.0, 2.007], [0.0, 0.0, 2.007], [-4.013, 4.257, 4.013], [0.0, 4.257, 4.013], [-2.007, 2.838, 4.013], [-6.02, 2.838, 4.013], [-2.007, 1.419, 6.02], [-6.02, 1.419, 6.02], [0.0, 0.0, 6.02], [-4.013, 0.0, 6.02], [-2.045, 2.797, 8.012], [-5.955, 2.788, 8.074], [0.008, 4.206, 8.089], [-3.971, 4.304, 8.074], [-7.802, 1.17, 9.394], [-2.23, 1.796, 10.343], [-3.559, 5.286, 10.383], [0.012, 3.847, 10.656], [-5.041, 2.628, 10.777], [-6.111, -0.033, 11.197], [-2.24, 3.734, 11.955], [-4.041, 0.105, 13.162], [-6.915, 3.881, 13.298], [-4.288, 2.981, 13.377], [-1.225, 5.424, 13.399], [-6.707, 1.028, 13.449], [-1.083, 2.147, 13.515], [-5.208, 4.674, 15.446], [-2.511, 0.911, 15.506], [-2.487, 3.762, 15.453], [-7.871, 2.75, 15.658], [-5.238, 1.81, 15.646], [-7.838, -0.027, 15.71], [-1.208, 1.848, 17.807], [-6.499, 3.733, 17.842], [-3.832, 5.603, 17.762], [-1.19, 4.647, 17.811], [-6.512, 0.892, 17.874], [-3.833, 2.798, 17.775], [-7.862, 5.618, 20.055], [-5.165, 1.825, 20.051], [-2.513, 3.72, 20.043], [-7.871, 2.764, 20.003], [-5.171, 4.67, 20.028], [-2.504, 0.888, 19.988]]}, "structure_relaxed_in_r2scan": {"lattice_angstrom": [[0.0, 5.676, 0.0], [-8.027, 0.0, 0.0], [1.852, 1.1, 38.884]], "species": ["Sc", "Sc", "Sc", "Rh", "Rh", "Rh", "Ge", "Rh", "Rh", "Sc", "Sc", "Sc", "Ge", "Ge", "Ge", "Ge", "Ge", "Ge", "Ge", "Ge", "Ge", "Ge", "Ge", "Ge", "Ge", "Ge", "Ge", "Ge", "Ge", "Ge", "Ge", "Ge", "Ge", "Ge", "Ge", "Ge", "Ge", "Ge", "Ge", "Ge", "Ge", "Ge", "Ge", "Ge", "Ge", "Ge", "Ge", "Ge", "Ge", "Ge", "Ge", "Ge", "Ge", "Ge", "Ge", "Ge", "Sc", "Ge", "Ge", "Ge", "Sc", "Ge", "Rh", "Sc", "Sc", "Ge", "Ge", "Rh", "Ge", "Rh", "Rh", "Sc", "Rh", "Sc", "Sc", "Sc", "Sc", "Sc", "Rh", "Rh", "Rh", "Sc", "Sc", "Sc", "Rh", "Rh", "Rh"], "cartesian_positions_angstrom": [[-0.392, 2.551, -16.659], [-5.611, 4.529, -16.659], [-3.001, 0.713, -16.597], [-3.002, 3.544, -16.578], [-5.699, 1.69, -16.523], [-0.3, 5.393, -16.528], [-7.003, 3.516, -14.545], [-1.569, 1.623, -14.453], [-4.417, 5.462, -14.462], [-4.252, 2.468, -14.238], [-1.739, 4.613, -14.256], [-7.005, 0.686, -14.128], [-1.959, 2.71, -12.194], [-4.045, 4.406, -12.2], [-6.045, 2.8, -12.027], [-8.004, 4.345, -12.032], [-2.015, 1.447, -10.068], [-4.001, 5.66, -10.07], [-0.014, 0.022, -9.995], [-6.011, 1.402, -10.008], [-2.013, 2.84, -8.037], [-4.007, 4.262, -8.039], [-6.012, 2.843, -8.022], [-0.005, 4.252, -8.017], [-6.02, 1.419, -6.02], [-2.007, 1.419, -6.02], [-4.013, 0.0, -6.02], [0.0, 0.0, -6.02], [-4.013, 4.257, -4.013], [0.0, 4.257, -4.013], [-2.007, 2.838, -4.013], [-6.02, 2.838, -4.013], [-2.007, 1.419, -2.007], [-6.02, 1.419, -2.007], [0.0, 0.0, -2.007], [-4.013, 0.0, -2.007], [0.0, 4.257, 0.0], [-4.013, 4.257, 0.0], [-6.02, 2.838, 0.0], [-2.007, 2.838, 0.0], [-6.02, 1.419, 2.007], [-2.007, 1.419, 2.007], [-4.013, 0.0, 2.007], [0.0, 0.0, 2.007], [-4.013, 4.257, 4.013], [0.0, 4.257, 4.013], [-2.007, 2.838, 4.013], [-6.02, 2.838, 4.013], [-2.007, 1.419, 6.02], [-6.02, 1.419, 6.02], [0.0, 0.0, 6.02], [-4.013, 0.0, 6.02], [-2.088, 2.802, 8.011], [-5.945, 2.797, 8.057], [-0.009, 4.191, 8.103], [-3.984, 4.341, 8.07], [-7.773, 1.226, 9.385], [-2.222, 1.753, 10.314], [-3.546, 5.292, 10.37], [0.011, 3.884, 10.652], [-5.006, 2.683, 10.765], [-6.15, 0.031, 11.218], [-2.267, 3.72, 11.895], [-4.046, 0.086, 13.171], [-6.918, 3.872, 13.31], [-4.271, 2.99, 13.36], [-1.225, 5.387, 13.384], [-6.721, 1.073, 13.436], [-1.105, 2.12, 13.492], [-5.19, 4.639, 15.45], [-2.493, 0.891, 15.518], [-2.484, 3.741, 15.472], [-7.875, 2.712, 15.655], [-5.216, 1.797, 15.633], [-7.84, -0.046, 15.703], [-1.19, 1.831, 17.828], [-6.491, 3.713, 17.844], [-3.825, 5.572, 17.785], [-1.178, 4.635, 17.821], [-6.492, 0.868, 17.854], [-3.819, 2.764, 17.781], [-7.848, 5.601, 20.07], [-5.156, 1.803, 20.061], [-2.497, 3.7, 20.057], [-7.847, 2.74, 20.028], [-5.156, 4.644, 20.047], [-2.489, 0.87, 20.023]]}}, {"contact_face": "(210)", "contact_strains_percent": [2.1, -3.2], "area_angstrom2": 68.3, "formula": "Ge84Rh25Sc29", "electron_barrier_eV": 0.38, "hole_barrier_eV": 0.28, "interface_energy_J_per_m2": 0.26, "rough_electron_barriers_at_the_semiconductors_upper_and_lower_faces_from_the_field_in_its_middle_eV": [0.54, 0.21], "k_mesh": [4, 4, 1], "largest_force_eV_per_angstrom": 0.059, "relaxation_settled": true, "thickest_mixed_layer_angstrom": 3.3, "contact_atoms": 54, "contact_atoms_over_3.6_angstrom_from_the_semiconductors": 24, "structure_from_the_learned_potential": {"lattice_angstrom": [[4.013, 5.676, 0.0], [-8.027, 5.676, 0.0], [-0.469, -0.37, 40.695]], "species": ["Sc", "Sc", "Sc", "Rh", "Rh", "Rh", "Sc", "Sc", "Sc", "Rh", "Rh", "Ge", "Ge", "Ge", "Ge", "Sc", "Ge", "Rh", "Ge", "Sc", "Sc", "Sc", "Ge", "Ge", "Ge", "Ge", "Ge", "Ge", "Ge", "Ge", "Ge", "Ge", "Ge", "Ge", "Ge", "Ge", "Ge", "Ge", "Ge", "Ge", "Ge", "Ge", "Ge", "Ge", "Ge", "Ge", "Ge", "Ge", "Ge", "Ge", "Ge", "Ge", "Ge", "Ge", "Ge", "Ge", "Ge", "Ge", "Ge", "Ge", "Ge", "Ge", "Ge", "Ge", "Ge", "Ge", "Ge", "Ge", "Ge", "Ge", "Ge", "Ge", "Ge", "Ge", "Ge", "Ge", "Ge", "Ge", "Ge", "Ge", "Ge", "Ge", "Ge", "Ge", "Ge", "Ge", "Ge", "Ge", "Ge", "Ge", "Ge", "Ge", "Ge", "Ge", "Sc", "Rh", "Sc", "Sc", "Sc", "Ge", "Ge", "Ge", "Ge", "Ge", "Ge", "Rh", "Rh", "Rh", "Sc", "Sc", "Sc", "Rh", "Rh", "Rh", "Sc", "Sc", "Sc", "Rh", "Rh", "Rh", "Sc", "Sc", "Sc", "Rh", "Rh", "Rh", "Sc", "Sc", "Sc", "Rh", "Rh", "Rh", "Sc", "Sc", "Sc", "Rh", "Rh", "Rh"], "cartesian_positions_angstrom": [[-3.005, 3.296, -16.504], [-5.641, 5.114, -16.388], [-0.285, 1.3, -16.27], [-3.078, 5.892, -15.771], [-5.794, 7.776, -15.679], [-0.437, 3.902, -15.624], [-0.554, 6.565, -14.93], [2.076, 4.673, -14.72], [-3.168, 8.426, -14.654], [-7.189, 5.324, -14.203], [-4.463, 3.798, -14.224], [-2.183, 2.157, -14.248], [-5.115, 6.522, -13.732], [-2.74, 5.636, -13.34], [-0.261, 4.336, -13.097], [0.005, 1.6, -12.662], [-0.965, 7.744, -12.477], [1.123, 6.326, -12.317], [-4.607, 10.16, -12.302], [-5.837, 4.562, -11.824], [-2.601, 3.545, -11.688], [1.308, 3.991, -10.765], [-6.003, 7.056, -10.379], [-3.879, 5.652, -10.172], [-1.786, 1.427, -10.125], [-2.174, 7.468, -10.159], [-0.225, 5.991, -10.11], [-3.949, 11.162, -9.987], [-6.036, 8.388, -8.12], [-2.0, 2.846, -8.055], [-3.978, 4.344, -8.063], [0.001, 4.299, -8.096], [-1.96, 8.576, -7.983], [-4.026, 9.834, -7.942], [-2.007, 7.095, -6.02], [-6.02, 7.095, -6.02], [2.007, 7.095, -6.02], [-4.013, 5.676, -6.02], [-8.027, 5.676, -6.02], [0.0, 5.676, -6.02], [-4.013, 4.257, -4.013], [-4.013, 9.932, -4.013], [0.0, 4.257, -4.013], [-2.007, 8.514, -4.013], [-6.02, 8.514, -4.013], [-2.007, 2.838, -4.013], [-2.007, 7.095, -2.007], [-6.02, 7.095, -2.007], [2.007, 7.095, -2.007], [-4.013, 5.676, -2.007], [-8.027, 5.676, -2.007], [0.0, 5.676, -2.007], [-4.013, 4.257, 0.0], [-4.013, 9.932, 0.0], [0.0, 4.257, 0.0], [-2.007, 8.514, 0.0], [-6.02, 8.514, 0.0], [-2.007, 2.838, 0.0], [-2.007, 7.095, 2.007], [-6.02, 7.095, 2.007], [2.007, 7.095, 2.007], [-4.013, 5.676, 2.007], [-8.027, 5.676, 2.007], [0.0, 5.676, 2.007], [-4.013, 4.257, 4.013], [-4.013, 9.932, 4.013], [0.0, 4.257, 4.013], [-2.007, 8.514, 4.013], [-6.02, 8.514, 4.013], [-2.007, 2.838, 4.013], [-2.007, 7.095, 6.02], [-6.02, 7.095, 6.02], [2.007, 7.095, 6.02], [-4.013, 5.676, 6.02], [-8.027, 5.676, 6.02], [0.0, 5.676, 6.02], [-4.004, 4.218, 7.99], [-0.002, 4.262, 8.021], [1.991, 2.853, 8.03], [-2.014, 8.514, 8.03], [-1.989, 2.811, 8.056], [-4.025, 9.953, 8.076], [-4.021, 5.674, 9.935], [-5.999, 7.096, 10.022], [-2.015, 7.078, 10.017], [0.004, 5.663, 10.034], [3.99, 5.696, 10.132], [-2.047, 1.491, 10.161], [-4.224, 4.552, 12.086], [-2.18, 3.109, 12.111], [-1.899, 8.389, 12.114], [-0.012, 4.456, 12.148], [-3.985, 9.856, 12.158], [-5.718, 7.991, 12.307], [-0.082, 2.006, 13.504], [-5.134, 5.827, 14.039], [-1.072, 6.27, 14.099], [1.724, 4.658, 14.377], [-3.665, 8.088, 14.414], [1.372, 7.521, 14.528], [-3.565, 10.95, 14.544], [-0.839, 9.06, 14.724], [-0.936, 3.919, 15.611], [-6.214, 7.684, 15.598], [-3.214, 5.547, 15.676], [-4.659, 9.61, 16.424], [0.61, 5.894, 16.47], [-1.987, 7.702, 16.505], [-0.735, 1.118, 16.869], [-5.966, 4.923, 16.943], [-3.362, 2.957, 17.132], [-6.235, 7.462, 18.008], [-0.871, 3.661, 18.034], [-3.538, 5.562, 18.079], [1.667, 4.419, 18.516], [-3.689, 8.21, 18.53], [-1.022, 6.289, 18.574], [-1.156, 8.961, 19.266], [-3.832, 10.856, 19.208], [1.534, 7.049, 19.261], [-5.331, 5.916, 20.046], [0.038, 2.099, 20.034], [-2.628, 4.008, 20.079], [-2.77, 6.689, 20.771], [-5.449, 8.576, 20.762], [-0.066, 4.768, 20.758], [-2.923, 9.317, 21.435], [2.455, 5.509, 21.467], [-0.235, 7.412, 21.417], [-4.397, 4.415, 22.149], [-7.078, 6.282, 22.199], [-1.687, 2.461, 22.2], [-4.517, 7.09, 22.924], [0.831, 3.268, 22.942], [-1.799, 5.158, 22.882], [-1.977, 7.793, 23.655], [-4.652, 9.662, 23.735], [0.719, 5.873, 23.689]]}, "structure_relaxed_in_r2scan": {"lattice_angstrom": [[4.013, 5.676, 0.0], [-8.027, 5.676, 0.0], [-0.472, -0.382, 40.629]], "species": ["Sc", "Sc", "Sc", "Rh", "Rh", "Rh", "Sc", "Sc", "Sc", "Rh", "Rh", "Ge", "Ge", "Ge", "Ge", "Sc", "Ge", "Rh", "Ge", "Sc", "Sc", "Sc", "Ge", "Ge", "Ge", "Ge", "Ge", "Ge", "Ge", "Ge", "Ge", "Ge", "Ge", "Ge", "Ge", "Ge", "Ge", "Ge", "Ge", "Ge", "Ge", "Ge", "Ge", "Ge", "Ge", "Ge", "Ge", "Ge", "Ge", "Ge", "Ge", "Ge", "Ge", "Ge", "Ge", "Ge", "Ge", "Ge", "Ge", "Ge", "Ge", "Ge", "Ge", "Ge", "Ge", "Ge", "Ge", "Ge", "Ge", "Ge", "Ge", "Ge", "Ge", "Ge", "Ge", "Ge", "Ge", "Ge", "Ge", "Ge", "Ge", "Ge", "Ge", "Ge", "Ge", "Ge", "Ge", "Ge", "Ge", "Ge", "Ge", "Ge", "Ge", "Ge", "Sc", "Rh", "Sc", "Sc", "Sc", "Ge", "Ge", "Ge", "Ge", "Ge", "Ge", "Rh", "Rh", "Rh", "Sc", "Sc", "Sc", "Rh", "Rh", "Rh", "Sc", "Sc", "Sc", "Rh", "Rh", "Rh", "Sc", "Sc", "Sc", "Rh", "Rh", "Rh", "Sc", "Sc", "Sc", "Rh", "Rh", "Rh", "Sc", "Sc", "Sc", "Rh", "Rh", "Rh"], "cartesian_positions_angstrom": [[-3.002, 3.298, -16.439], [-5.609, 5.146, -16.374], [-0.25, 1.331, -16.226], [-3.134, 5.905, -15.823], [-5.716, 7.778, -15.773], [-0.483, 3.917, -15.626], [-0.747, 6.489, -14.734], [2.117, 4.653, -14.566], [-3.145, 8.55, -14.747], [-7.126, 5.587, -14.259], [-4.523, 3.739, -14.256], [-2.256, 1.883, -14.323], [-5.55, 7.536, -13.369], [-3.353, 6.035, -13.395], [-0.234, 4.253, -13.077], [-0.251, 1.467, -12.5], [-1.27, 7.82, -12.33], [0.867, 6.36, -12.246], [-4.137, 9.844, -12.32], [-5.606, 5.01, -12.133], [-2.758, 3.603, -12.124], [1.601, 3.912, -11.063], [-5.93, 7.052, -10.105], [-3.864, 5.542, -10.097], [-1.888, 1.558, -10.162], [-2.048, 7.211, -10.034], [-0.018, 5.884, -9.95], [-3.964, 11.25, -10.054], [-5.997, 8.453, -8.039], [-2.002, 2.829, -8.035], [-3.986, 4.289, -8.007], [0.025, 4.24, -8.069], [-1.983, 8.558, -8.004], [-4.008, 9.905, -8.005], [-2.007, 7.095, -6.02], [-6.02, 7.095, -6.02], [2.007, 7.095, -6.02], [-4.013, 5.676, -6.02], [-8.027, 5.676, -6.02], [0.0, 5.676, -6.02], [-4.013, 4.257, -4.013], [-4.013, 9.932, -4.013], [0.0, 4.257, -4.013], [-2.007, 8.514, -4.013], [-6.02, 8.514, -4.013], [-2.007, 2.838, -4.013], [-2.007, 7.095, -2.007], [-6.02, 7.095, -2.007], [2.007, 7.095, -2.007], [-4.013, 5.676, -2.007], [-8.027, 5.676, -2.007], [0.0, 5.676, -2.007], [-4.013, 4.257, 0.0], [-4.013, 9.932, 0.0], [0.0, 4.257, 0.0], [-2.007, 8.514, 0.0], [-6.02, 8.514, 0.0], [-2.007, 2.838, 0.0], [-2.007, 7.095, 2.007], [-6.02, 7.095, 2.007], [2.007, 7.095, 2.007], [-4.013, 5.676, 2.007], [-8.027, 5.676, 2.007], [0.0, 5.676, 2.007], [-4.013, 4.257, 4.013], [-4.013, 9.932, 4.013], [0.0, 4.257, 4.013], [-2.007, 8.514, 4.013], [-6.02, 8.514, 4.013], [-2.007, 2.838, 4.013], [-2.007, 7.095, 6.02], [-6.02, 7.095, 6.02], [2.007, 7.095, 6.02], [-4.013, 5.676, 6.02], [-8.027, 5.676, 6.02], [0.0, 5.676, 6.02], [-4.024, 4.212, 7.98], [-0.006, 4.264, 8.018], [1.981, 2.847, 8.034], [-2.032, 8.508, 8.02], [-1.997, 2.821, 8.043], [-4.038, 9.948, 8.063], [-4.04, 5.656, 9.924], [-6.015, 7.084, 10.032], [-2.039, 7.047, 9.98], [0.005, 5.669, 10.021], [3.965, 5.685, 10.127], [-2.056, 1.511, 10.147], [-4.276, 4.503, 12.056], [-2.193, 3.159, 12.084], [-1.935, 8.364, 12.05], [-0.071, 4.526, 12.169], [-3.998, 9.808, 12.132], [-5.664, 7.918, 12.341], [-0.072, 2.002, 13.448], [-5.101, 5.874, 13.995], [-1.058, 6.311, 14.064], [1.714, 4.632, 14.35], [-3.609, 8.145, 14.436], [1.401, 7.523, 14.43], [-3.528, 10.967, 14.467], [-0.775, 9.126, 14.713], [-0.919, 3.983, 15.578], [-6.178, 7.717, 15.56], [-3.184, 5.557, 15.626], [-4.633, 9.634, 16.41], [0.625, 5.939, 16.441], [-1.935, 7.702, 16.466], [-0.702, 1.122, 16.801], [-5.944, 4.953, 16.899], [-3.327, 2.981, 17.111], [-6.218, 7.483, 17.973], [-0.842, 3.693, 18.006], [-3.493, 5.566, 18.041], [1.696, 4.444, 18.457], [-3.665, 8.22, 18.467], [-0.992, 6.3, 18.541], [-1.127, 8.973, 19.246], [-3.804, 10.874, 19.19], [1.566, 7.064, 19.246], [-5.31, 5.929, 19.983], [0.067, 2.116, 19.987], [-2.604, 4.016, 20.052], [-2.741, 6.688, 20.721], [-5.432, 8.594, 20.704], [-0.045, 4.773, 20.743], [-2.902, 9.333, 21.376], [2.478, 5.526, 21.44], [-0.209, 7.417, 21.392], [-4.366, 4.406, 22.095], [-7.047, 6.31, 22.138], [-1.663, 2.479, 22.168], [-4.481, 7.099, 22.838], [0.861, 3.292, 22.951], [-1.774, 5.167, 22.881], [-1.968, 7.788, 23.58], [-4.622, 9.698, 23.637], [0.707, 5.894, 23.722]]}}, {"contact_face": "(111)", "contact_strains_percent": [2.1, 0.0], "area_angstrom2": 91.1, "formula": "Ge102Rh30Sc36", "electron_barrier_eV": 0.3, "hole_barrier_eV": 0.35, "interface_energy_J_per_m2": 0.4, "rough_electron_barriers_at_the_semiconductors_upper_and_lower_faces_from_the_field_in_its_middle_eV": [0.44, 0.17], "k_mesh": [4, 2, 1], "largest_force_eV_per_angstrom": 0.04, "relaxation_settled": true, "thickest_mixed_layer_angstrom": 3.4, "contact_atoms": 66, "contact_atoms_over_3.6_angstrom_from_the_semiconductors": 25, "structure_from_the_learned_potential": {"lattice_angstrom": [[-8.027, 0.0, 0.0], [-4.013, -11.351, 0.0], [0.886, 4.487, 37.304]], "species": ["Rh", "Rh", "Rh", "Rh", "Rh", "Sc", "Sc", "Sc", "Sc", "Sc", "Ge", "Rh", "Rh", "Rh", "Rh", "Ge", "Sc", "Sc", "Sc", "Ge", "Ge", "Ge", "Ge", "Rh", "Sc", "Ge", "Sc", "Ge", "Ge", "Ge", "Ge", "Ge", "Ge", "Ge", "Ge", "Ge", "Ge", "Ge", "Ge", "Ge", "Ge", "Ge", "Ge", "Ge", "Ge", "Ge", "Ge", "Ge", "Ge", "Ge", "Ge", "Ge", "Ge", "Ge", "Ge", "Ge", "Ge", "Ge", "Ge", "Ge", "Ge", "Ge", "Ge", "Ge", "Ge", "Ge", "Ge", "Ge", "Ge", "Ge", "Ge", "Ge", "Ge", "Ge", "Ge", "Ge", "Ge", "Ge", "Ge", "Ge", "Ge", "Ge", "Ge", "Ge", "Ge", "Ge", "Ge", "Ge", "Ge", "Ge", "Ge", "Ge", "Ge", "Ge", "Ge", "Ge", "Ge", "Ge", "Ge", "Ge", "Ge", "Ge", "Ge", "Ge", "Ge", "Ge", "Ge", "Ge", "Ge", "Ge", "Ge", "Ge", "Ge", "Ge", "Ge", "Ge", "Ge", "Rh", "Sc", "Sc", "Sc", "Ge", "Sc", "Sc", "Sc", "Ge", "Ge", "Ge", "Ge", "Rh", "Rh", "Rh", "Rh", "Sc", "Sc", "Sc", "Sc", "Sc", "Rh", "Rh", "Rh", "Rh", "Rh", "Sc", "Sc", "Sc", "Sc", "Sc", "Rh", "Rh", "Rh", "Rh", "Rh", "Sc", "Sc", "Sc", "Sc", "Sc", "Rh", "Rh", "Rh", "Rh", "Rh", "Sc", "Sc", "Sc", "Sc", "Sc"], "cartesian_positions_angstrom": [[-3.328, -1.011, -15.854], [-7.304, -7.917, -15.77], [-11.387, -10.143, -15.678], [-3.254, -5.559, -15.647], [-7.413, -3.342, -15.597], [-8.73, -10.107, -14.932], [-8.544, -5.791, -14.907], [-4.668, -3.239, -14.829], [-4.626, -7.827, -14.76], [-0.789, -1.094, -14.749], [-1.881, -3.587, -14.184], [-6.088, -10.207, -13.979], [-5.859, -5.581, -13.878], [-9.884, -7.939, -13.79], [-6.266, -1.253, -13.49], [-3.705, -0.767, -13.346], [-11.424, -10.218, -12.976], [-3.207, -5.508, -12.845], [-7.678, -3.789, -12.557], [-7.788, -6.842, -12.485], [-5.701, -8.414, -12.227], [-5.004, -3.453, -12.182], [-0.475, -1.225, -11.98], [-2.602, -2.582, -12.016], [-8.189, -9.632, -11.962], [-3.162, -7.884, -11.578], [-5.923, -1.252, -10.808], [-3.332, -0.663, -10.491], [-8.058, -5.709, -10.203], [-1.993, -4.141, -10.201], [-10.173, -9.725, -10.113], [-6.158, -9.815, -10.044], [-5.943, -4.382, -10.016], [-3.856, -5.82, -10.008], [-4.16, -11.165, -9.905], [-3.944, -1.377, -8.123], [-5.97, -2.827, -8.06], [-8.066, -7.03, -8.081], [-2.01, -2.907, -8.05], [-8.044, -1.439, -8.028], [-10.041, -8.506, -7.999], [-6.092, -8.48, -7.995], [-4.026, -7.132, -7.972], [-10.033, -9.932, -6.02], [-6.02, -9.932, -6.02], [-6.02, -4.257, -6.02], [-2.007, -4.257, -6.02], [-8.027, -5.676, -6.02], [-4.013, -5.676, -6.02], [-8.027, -11.351, -6.02], [-4.013, -11.351, -6.02], [-8.027, -7.095, -4.013], [-4.013, -7.095, -4.013], [-4.013, -1.419, -4.013], [-8.027, -1.419, -4.013], [-6.02, -2.838, -4.013], [-2.007, -2.838, -4.013], [-6.02, -8.514, -4.013], [-10.033, -8.514, -4.013], [-6.02, -4.257, -2.007], [-2.007, -4.257, -2.007], [-6.02, -9.932, -2.007], [-10.033, -9.932, -2.007], [-8.027, -11.351, -2.007], [-4.013, -11.351, -2.007], [-4.013, -5.676, -2.007], [-8.027, -5.676, -2.007], [-4.013, -1.419, 0.0], [-8.027, -1.419, 0.0], [-4.013, -7.095, 0.0], [-8.027, -7.095, 0.0], [-6.02, -8.514, 0.0], [-10.033, -8.514, 0.0], [-2.007, -2.838, 0.0], [-6.02, -2.838, 0.0], [-6.02, -9.932, 2.007], [-10.033, -9.932, 2.007], [-2.007, -4.257, 2.007], [-6.02, -4.257, 2.007], [-4.013, -5.676, 2.007], [-8.027, -5.676, 2.007], [-4.013, -11.351, 2.007], [-8.027, -11.351, 2.007], [-4.013, -7.095, 4.013], [-8.027, -7.095, 4.013], [-8.027, -1.419, 4.013], [-4.013, -1.419, 4.013], [-2.007, -2.838, 4.013], [-6.02, -2.838, 4.013], [-10.033, -8.514, 4.013], [-6.02, -8.514, 4.013], [-2.007, -4.257, 6.02], [-6.02, -4.257, 6.02], [-10.033, -9.932, 6.02], [-6.02, -9.932, 6.02], [-4.013, -11.351, 6.02], [-8.027, -11.351, 6.02], [-8.027, -5.676, 6.02], [-4.013, -5.676, 6.02], [-7.968, -1.493, 7.952], [-4.036, -7.119, 7.984], [-10.057, -8.515, 7.97], [-6.099, -8.474, 7.999], [-3.971, -1.379, 8.061], [-1.97, -2.852, 8.07], [-5.936, -2.88, 8.088], [-8.108, -7.011, 8.17], [-0.06, -0.187, 9.984], [-3.755, -5.689, 9.972], [-6.036, -9.812, 10.052], [-10.165, -9.854, 10.047], [-3.927, -0.108, 10.214], [-1.865, -4.027, 10.269], [-5.793, -3.933, 10.341], [-8.241, -6.546, 10.704], [-2.833, -7.711, 11.548], [-3.737, -3.007, 11.664], [-7.856, -4.271, 11.723], [-5.856, -1.171, 11.867], [-8.135, -9.132, 11.87], [-5.651, -6.414, 11.835], [-8.626, -1.886, 11.972], [-4.364, -9.956, 12.177], [-2.394, -5.382, 12.928], [-2.731, -0.88, 13.26], [-6.424, -3.307, 13.629], [-10.207, -10.245, 13.692], [-6.273, -8.204, 13.706], [-7.718, -5.68, 13.847], [-3.695, -7.806, 13.94], [-7.773, -0.931, 14.174], [-3.928, -3.307, 14.13], [-7.776, -10.13, 14.376], [-9.145, -3.257, 14.942], [-9.152, -7.836, 15.022], [-5.111, -5.69, 15.046], [-5.169, -1.112, 15.221], [-5.023, -10.194, 15.239], [-2.461, -5.569, 15.85], [-2.449, -1.104, 15.996], [-6.474, -3.349, 16.098], [-10.433, -10.134, 16.163], [-6.468, -7.938, 16.172], [-7.789, -10.17, 17.061], [-3.744, -7.854, 16.948], [-7.818, -5.601, 16.899], [-3.758, -3.395, 16.935], [-7.794, -1.12, 17.017], [-9.149, -7.87, 17.866], [-5.155, -5.626, 17.84], [-9.137, -3.371, 17.804], [-5.105, -1.094, 17.941], [-5.074, -10.181, 17.879], [-2.446, -1.133, 18.8], [-10.439, -10.169, 18.886], [-6.479, -7.854, 18.806], [-2.44, -5.63, 18.762], [-6.442, -3.373, 18.84], [-7.787, -10.156, 19.765], [-3.76, -7.878, 19.722], [-7.85, -5.629, 19.682], [-3.761, -3.369, 19.745], [-7.782, -1.121, 19.728], [-9.157, -3.384, 20.633], [-5.046, -1.086, 20.713], [-5.109, -10.169, 20.484], [-9.206, -7.911, 20.714], [-5.093, -5.622, 20.632]]}, "structure_relaxed_in_r2scan": {"lattice_angstrom": [[-8.027, 0.0, 0.0], [-4.013, -11.351, 0.0], [0.946, 4.361, 37.309]], "species": ["Rh", "Rh", "Rh", "Rh", "Rh", "Sc", "Sc", "Sc", "Sc", "Sc", "Ge", "Rh", "Rh", "Rh", "Rh", "Ge", "Sc", "Sc", "Sc", "Ge", "Ge", "Ge", "Ge", "Rh", "Sc", "Ge", "Sc", "Ge", "Ge", "Ge", "Ge", "Ge", "Ge", "Ge", "Ge", "Ge", "Ge", "Ge", "Ge", "Ge", "Ge", "Ge", "Ge", "Ge", "Ge", "Ge", "Ge", "Ge", "Ge", "Ge", "Ge", "Ge", "Ge", "Ge", "Ge", "Ge", "Ge", "Ge", "Ge", "Ge", "Ge", "Ge", "Ge", "Ge", "Ge", "Ge", "Ge", "Ge", "Ge", "Ge", "Ge", "Ge", "Ge", "Ge", "Ge", "Ge", "Ge", "Ge", "Ge", "Ge", "Ge", "Ge", "Ge", "Ge", "Ge", "Ge", "Ge", "Ge", "Ge", "Ge", "Ge", "Ge", "Ge", "Ge", "Ge", "Ge", "Ge", "Ge", "Ge", "Ge", "Ge", "Ge", "Ge", "Ge", "Ge", "Ge", "Ge", "Ge", "Ge", "Ge", "Ge", "Ge", "Ge", "Ge", "Ge", "Ge", "Ge", "Rh", "Sc", "Sc", "Sc", "Ge", "Sc", "Sc", "Sc", "Ge", "Ge", "Ge", "Ge", "Rh", "Rh", "Rh", "Rh", "Sc", "Sc", "Sc", "Sc", "Sc", "Rh", "Rh", "Rh", "Rh", "Rh", "Sc", "Sc", "Sc", "Sc", "Sc", "Rh", "Rh", "Rh", "Rh", "Rh", "Sc", "Sc", "Sc", "Sc", "Sc", "Rh", "Rh", "Rh", "Rh", "Rh", "Sc", "Sc", "Sc", "Sc", "Sc"], "cartesian_positions_angstrom": [[-3.408, -0.872, -15.882], [-7.325, -7.846, -15.756], [-11.462, -10.057, -15.681], [-3.275, -5.467, -15.637], [-7.465, -3.251, -15.589], [-8.793, -10.052, -14.908], [-8.551, -5.753, -14.889], [-4.613, -3.122, -14.822], [-4.667, -7.74, -14.723], [-0.916, -1.036, -14.681], [-1.825, -3.597, -14.142], [-6.167, -10.128, -14.006], [-5.882, -5.505, -13.875], [-9.903, -7.882, -13.763], [-6.245, -1.174, -13.504], [-3.742, -0.715, -13.334], [-11.487, -10.21, -12.972], [-3.164, -5.43, -12.819], [-7.77, -3.844, -12.435], [-7.776, -6.855, -12.492], [-5.763, -8.443, -12.174], [-5.054, -3.453, -12.218], [-0.406, -1.312, -11.924], [-2.656, -2.522, -12.027], [-8.251, -9.61, -11.949], [-3.316, -7.854, -11.561], [-5.918, -1.333, -10.766], [-3.375, -0.612, -10.473], [-8.048, -5.749, -10.185], [-1.978, -4.118, -10.236], [-10.218, -9.696, -10.148], [-6.125, -9.854, -10.031], [-5.915, -4.431, -10.03], [-3.81, -5.842, -9.97], [-4.153, -11.195, -9.908], [-3.919, -1.38, -8.11], [-5.94, -2.851, -8.068], [-8.063, -7.049, -8.061], [-1.998, -2.92, -8.068], [-8.031, -1.448, -8.024], [-10.041, -8.527, -8.005], [-6.09, -8.497, -7.998], [-4.019, -7.158, -7.953], [-10.033, -9.932, -6.02], [-6.02, -9.932, -6.02], [-6.02, -4.257, -6.02], [-2.007, -4.257, -6.02], [-8.027, -5.676, -6.02], [-4.013, -5.676, -6.02], [-8.027, -11.351, -6.02], [-4.013, -11.351, -6.02], [-8.027, -7.095, -4.013], [-4.013, -7.095, -4.013], [-4.013, -1.419, -4.013], [-8.027, -1.419, -4.013], [-6.02, -2.838, -4.013], [-2.007, -2.838, -4.013], [-6.02, -8.514, -4.013], [-10.033, -8.514, -4.013], [-6.02, -4.257, -2.007], [-2.007, -4.257, -2.007], [-6.02, -9.932, -2.007], [-10.033, -9.932, -2.007], [-8.027, -11.351, -2.007], [-4.013, -11.351, -2.007], [-4.013, -5.676, -2.007], [-8.027, -5.676, -2.007], [-4.013, -1.419, 0.0], [-8.027, -1.419, 0.0], [-4.013, -7.095, 0.0], [-8.027, -7.095, 0.0], [-6.02, -8.514, 0.0], [-10.033, -8.514, 0.0], [-2.007, -2.838, 0.0], [-6.02, -2.838, 0.0], [-6.02, -9.932, 2.007], [-10.033, -9.932, 2.007], [-2.007, -4.257, 2.007], [-6.02, -4.257, 2.007], [-4.013, -5.676, 2.007], [-8.027, -5.676, 2.007], [-4.013, -11.351, 2.007], [-8.027, -11.351, 2.007], [-4.013, -7.095, 4.013], [-8.027, -7.095, 4.013], [-8.027, -1.419, 4.013], [-4.013, -1.419, 4.013], [-2.007, -2.838, 4.013], [-6.02, -2.838, 4.013], [-10.033, -8.514, 4.013], [-6.02, -8.514, 4.013], [-2.007, -4.257, 6.02], [-6.02, -4.257, 6.02], [-10.033, -9.932, 6.02], [-6.02, -9.932, 6.02], [-4.013, -11.351, 6.02], [-8.027, -11.351, 6.02], [-8.027, -5.676, 6.02], [-4.013, -5.676, 6.02], [-7.963, -1.492, 7.961], [-4.028, -7.15, 7.959], [-10.044, -8.538, 7.975], [-6.109, -8.47, 7.981], [-3.97, -1.365, 8.068], [-1.974, -2.844, 8.074], [-5.913, -2.884, 8.093], [-8.119, -7.006, 8.14], [-0.111, -0.174, 9.999], [-3.693, -5.707, 9.921], [-6.072, -9.752, 10.049], [-10.184, -9.882, 10.047], [-3.955, -0.055, 10.214], [-1.864, -4.01, 10.282], [-5.776, -3.981, 10.329], [-8.236, -6.481, 10.644], [-2.81, -7.695, 11.473], [-3.734, -3.045, 11.705], [-7.82, -4.246, 11.701], [-5.839, -1.128, 11.9], [-8.161, -9.034, 11.906], [-5.593, -6.498, 11.755], [-8.62, -1.878, 11.996], [-4.356, -9.941, 12.174], [-2.34, -5.395, 12.944], [-2.732, -0.879, 13.26], [-6.472, -3.322, 13.653], [-10.209, -10.219, 13.696], [-6.265, -8.174, 13.722], [-7.658, -5.797, 13.704], [-3.639, -7.828, 13.832], [-7.732, -0.916, 14.205], [-3.978, -3.289, 14.15], [-7.77, -10.14, 14.387], [-9.145, -3.264, 14.972], [-9.162, -7.801, 15.021], [-5.095, -5.68, 15.022], [-5.172, -1.094, 15.242], [-5.031, -10.187, 15.24], [-2.48, -5.555, 15.885], [-2.442, -1.087, 16.031], [-6.475, -3.331, 16.098], [-10.432, -10.134, 16.176], [-6.455, -7.916, 16.168], [-7.791, -10.156, 17.062], [-3.759, -7.861, 16.969], [-7.806, -5.59, 16.881], [-3.762, -3.385, 16.959], [-7.811, -1.113, 17.045], [-9.156, -7.872, 17.882], [-5.145, -5.625, 17.849], [-9.137, -3.366, 17.83], [-5.103, -1.095, 17.96], [-5.087, -10.17, 17.9], [-2.442, -1.125, 18.826], [-10.451, -10.175, 18.902], [-6.496, -7.846, 18.81], [-2.433, -5.644, 18.772], [-6.448, -3.374, 18.861], [-7.793, -10.151, 19.782], [-3.782, -7.896, 19.734], [-7.846, -5.631, 19.689], [-3.754, -3.37, 19.768], [-7.776, -1.136, 19.749], [-9.155, -3.426, 20.653], [-5.029, -1.086, 20.73], [-5.104, -10.171, 20.526], [-9.236, -7.934, 20.735], [-5.08, -5.64, 20.622]]}}, {"contact_face": "(100)", "contact_strains_percent": [2.1, -3.8], "area_angstrom2": 91.1, "formula": "Ge104Rh45Sc39", "electron_barrier_eV": 0.28, "hole_barrier_eV": 0.37, "interface_energy_J_per_m2": 0.6, "rough_electron_barriers_at_the_semiconductors_upper_and_lower_faces_from_the_field_in_its_middle_eV": [0.4, 0.17], "k_mesh": [4, 4, 1], "largest_force_eV_per_angstrom": 0.066, "relaxation_settled": true, "thickest_mixed_layer_angstrom": 2.1, "contact_atoms": 84, "contact_atoms_over_3.6_angstrom_from_the_semiconductors": 47, "structure_from_the_learned_potential": {"lattice_angstrom": [[8.027, 5.676, 0.0], [-8.027, 5.676, 0.0], [4.742, 0.664, 40.582]], "species": ["Rh", "Rh", "Rh", "Rh", "Rh", "Rh", "Rh", "Rh", "Rh", "Sc", "Sc", "Sc", "Sc", "Sc", "Sc", "Sc", "Sc", "Sc", "Rh", "Rh", "Rh", "Rh", "Rh", "Rh", "Rh", "Rh", "Rh", "Ge", "Ge", "Ge", "Ge", "Ge", "Ge", "Ge", "Ge", "Sc", "Sc", "Ge", "Ge", "Ge", "Ge", "Ge", "Ge", "Ge", "Ge", "Ge", "Ge", "Ge", "Ge", "Ge", "Ge", "Ge", "Ge", "Ge", "Ge", "Ge", "Ge", "Ge", "Ge", "Ge", "Ge", "Ge", "Ge", "Ge", "Ge", "Ge", "Ge", "Ge", "Ge", "Ge", "Ge", "Ge", "Ge", "Ge", "Ge", "Ge", "Ge", "Ge", "Ge", "Ge", "Ge", "Ge", "Ge", "Ge", "Ge", "Ge", "Ge", "Ge", "Ge", "Ge", "Ge", "Ge", "Ge", "Ge", "Ge", "Ge", "Ge", "Ge", "Ge", "Ge", "Ge", "Ge", "Ge", "Ge", "Ge", "Ge", "Ge", "Ge", "Ge", "Ge", "Ge", "Ge", "Ge", "Ge", "Ge", "Ge", "Ge", "Ge", "Ge", "Ge", "Ge", "Ge", "Ge", "Ge", "Ge", "Sc", "Ge", "Ge", "Ge", "Ge", "Ge", "Ge", "Ge", "Ge", "Rh", "Rh", "Rh", "Rh", "Rh", "Rh", "Rh", "Rh", "Rh", "Sc", "Sc", "Sc", "Sc", "Sc", "Sc", "Sc", "Sc", "Sc", "Rh", "Rh", "Rh", "Rh", "Rh", "Rh", "Rh", "Rh", "Rh", "Sc", "Sc", "Sc", "Sc", "Sc", "Sc", "Sc", "Sc", "Sc", "Rh", "Rh", "Rh", "Rh", "Rh", "Rh", "Rh", "Rh", "Rh", "Sc", "Sc", "Sc", "Sc", "Sc", "Sc", "Sc", "Sc", "Sc"], "cartesian_positions_angstrom": [[-6.174, 5.109, -17.164], [-4.367, 7.633, -17.152], [0.073, 8.242, -17.14], [2.756, 6.357, -17.134], [0.992, 3.824, -17.141], [5.465, 4.484, -17.117], [-3.504, 3.234, -17.129], [-0.773, 1.314, -17.124], [-1.722, 5.738, -17.125], [-1.257, 3.52, -15.627], [-4.013, 5.466, -15.555], [2.244, 8.56, -15.544], [5.015, 6.717, -15.533], [1.462, 1.636, -15.545], [3.256, 4.143, -15.519], [0.518, 5.984, -15.522], [-2.127, 7.963, -15.504], [-0.307, 10.448, -15.468], [2.767, 6.338, -13.943], [-3.74, 3.354, -13.871], [-1.98, 5.84, -13.846], [5.513, 4.669, -13.829], [-0.501, 1.262, -13.789], [0.143, 7.931, -13.669], [1.304, 3.678, -13.635], [-4.149, 7.895, -13.619], [-6.323, 4.747, -13.537], [-1.43, 3.52, -12.912], [0.276, 5.667, -12.673], [1.727, 1.434, -12.661], [-4.092, 5.471, -12.594], [-2.011, 8.056, -12.468], [3.422, 4.41, -12.464], [2.296, 8.283, -12.44], [-0.46, 10.422, -12.42], [5.056, 6.904, -12.368], [0.039, 2.953, -10.839], [0.052, 5.887, -10.138], [-3.913, 5.689, -10.121], [-2.01, 7.249, -10.096], [2.11, 7.27, -10.095], [3.898, 5.551, -10.081], [-6.046, 6.881, -10.052], [-0.104, 11.157, -10.009], [5.999, 7.024, -9.875], [0.018, 4.316, -8.098], [1.977, 2.795, -8.079], [-3.993, 4.297, -8.066], [3.982, 4.225, -8.028], [-2.018, 8.519, -8.016], [2.056, 8.537, -8.014], [-2.006, 2.867, -7.985], [0.007, 9.867, -7.965], [2.007, 7.095, -6.02], [-2.007, 7.095, -6.02], [6.02, 7.095, -6.02], [-6.02, 7.095, -6.02], [-4.013, 5.676, -6.02], [0.0, 0.0, -6.02], [0.0, 5.676, -6.02], [4.013, 5.676, -6.02], [-4.013, 4.257, -4.013], [0.0, 9.932, -4.013], [0.0, 4.257, -4.013], [4.013, 4.257, -4.013], [-2.007, 8.514, -4.013], [2.007, 2.838, -4.013], [2.007, 8.514, -4.013], [-2.007, 2.838, -4.013], [-2.007, 7.095, -2.007], [-6.02, 7.095, -2.007], [2.007, 7.095, -2.007], [6.02, 7.095, -2.007], [-8.027, 5.676, -2.007], [4.013, 5.676, -2.007], [-4.013, 5.676, -2.007], [0.0, 5.676, -2.007], [0.0, 9.932, 0.0], [4.013, 4.257, 0.0], [-4.013, 4.257, 0.0], [0.0, 4.257, 0.0], [2.007, 2.838, 0.0], [-2.007, 2.838, 0.0], [-2.007, 8.514, 0.0], [2.007, 8.514, 0.0], [-6.02, 7.095, 2.007], [6.02, 7.095, 2.007], [-2.007, 7.095, 2.007], [2.007, 7.095, 2.007], [4.013, 5.676, 2.007], [0.0, 5.676, 2.007], [-8.027, 5.676, 2.007], [-4.013, 5.676, 2.007], [4.013, 4.257, 4.013], [0.0, 4.257, 4.013], [0.0, 9.932, 4.013], [-4.013, 4.257, 4.013], [-2.007, 2.838, 4.013], [2.007, 8.514, 4.013], [2.007, 2.838, 4.013], [-2.007, 8.514, 4.013], [6.02, 7.095, 6.02], [2.007, 7.095, 6.02], [-6.02, 7.095, 6.02], [-2.007, 7.095, 6.02], [0.0, 5.676, 6.02], [-4.013, 5.676, 6.02], [4.013, 5.676, 6.02], [0.0, 0.0, 6.02], [0.014, 9.878, 7.968], [-2.018, 8.567, 7.96], [3.976, 4.248, 8.012], [-3.988, 4.246, 8.033], [1.973, 2.845, 8.031], [2.042, 8.506, 8.039], [-0.004, 4.291, 8.1], [-2.004, 2.808, 8.097], [-1.977, 7.217, 9.954], [-3.959, 5.772, 9.956], [-0.037, 11.234, 9.962], [-6.081, 7.0, 9.956], [3.936, 5.543, 10.078], [2.089, 7.198, 10.121], [5.992, 6.989, 10.126], [0.016, 5.774, 10.137], [-0.97, 3.592, 12.019], [-1.997, 8.038, 12.287], [3.662, 4.302, 12.302], [-0.048, 10.464, 12.311], [1.763, 1.715, 12.368], [-3.762, 5.398, 12.37], [2.379, 8.333, 12.422], [5.537, 6.993, 12.693], [0.567, 5.861, 12.71], [-5.942, 5.007, 13.561], [0.113, 8.27, 13.54], [-4.093, 7.711, 13.562], [5.825, 4.596, 13.573], [1.552, 3.814, 13.628], [-3.482, 3.345, 13.635], [-1.72, 5.883, 13.684], [3.275, 6.326, 13.712], [-0.24, 1.249, 13.713], [-0.976, 3.571, 15.232], [2.556, 8.574, 15.374], [-0.058, 10.466, 15.387], [3.541, 4.191, 15.393], [-1.89, 7.982, 15.39], [-3.708, 5.452, 15.396], [1.754, 1.658, 15.398], [0.817, 6.067, 15.429], [5.312, 6.729, 15.457], [-1.42, 5.75, 16.941], [1.257, 3.878, 16.946], [-3.2, 3.247, 16.957], [-0.498, 1.362, 16.965], [0.361, 8.27, 16.986], [3.044, 6.395, 16.99], [5.738, 4.504, 17.009], [-5.882, 5.119, 17.011], [-4.086, 7.658, 17.014], [-0.073, 10.495, 18.614], [1.704, 1.67, 18.613], [3.488, 4.191, 18.607], [2.603, 8.595, 18.607], [-3.64, 5.44, 18.609], [-1.856, 7.961, 18.607], [5.283, 6.716, 18.62], [-0.968, 3.556, 18.554], [0.812, 6.07, 18.607], [5.723, 4.504, 20.213], [-0.521, 1.354, 20.215], [1.256, 3.872, 20.211], [0.374, 8.287, 20.209], [-5.87, 5.136, 20.225], [-4.092, 7.656, 20.217], [3.046, 6.396, 20.217], [-3.194, 3.239, 20.209], [-1.414, 5.755, 20.195], [-0.066, 10.502, 21.83], [1.711, 1.671, 21.841], [3.489, 4.188, 21.811], [2.604, 8.605, 21.83], [-3.645, 5.448, 21.833], [-1.857, 7.972, 21.808], [5.275, 6.704, 21.836], [-0.972, 3.55, 21.812], [0.811, 6.081, 21.814]]}, "structure_relaxed_in_r2scan": {"lattice_angstrom": [[8.027, 5.676, 0.0], [-8.027, 5.676, 0.0], [4.749, 0.658, 40.562]], "species": ["Rh", "Rh", "Rh", "Rh", "Rh", "Rh", "Rh", "Rh", "Rh", "Sc", "Sc", "Sc", "Sc", "Sc", "Sc", "Sc", "Sc", "Sc", "Rh", "Rh", "Rh", "Rh", "Rh", "Rh", "Rh", "Rh", "Rh", "Ge", "Ge", "Ge", "Ge", "Ge", "Ge", "Ge", "Ge", "Sc", "Sc", "Ge", "Ge", "Ge", "Ge", "Ge", "Ge", "Ge", "Ge", "Ge", "Ge", "Ge", "Ge", "Ge", "Ge", "Ge", "Ge", "Ge", "Ge", "Ge", "Ge", "Ge", "Ge", "Ge", "Ge", "Ge", "Ge", "Ge", "Ge", "Ge", "Ge", "Ge", "Ge", "Ge", "Ge", "Ge", "Ge", "Ge", "Ge", "Ge", "Ge", "Ge", "Ge", "Ge", "Ge", "Ge", "Ge", "Ge", "Ge", "Ge", "Ge", "Ge", "Ge", "Ge", "Ge", "Ge", "Ge", "Ge", "Ge", "Ge", "Ge", "Ge", "Ge", "Ge", "Ge", "Ge", "Ge", "Ge", "Ge", "Ge", "Ge", "Ge", "Ge", "Ge", "Ge", "Ge", "Ge", "Ge", "Ge", "Ge", "Ge", "Ge", "Ge", "Ge", "Ge", "Ge", "Ge", "Ge", "Ge", "Sc", "Ge", "Ge", "Ge", "Ge", "Ge", "Ge", "Ge", "Ge", "Rh", "Rh", "Rh", "Rh", "Rh", "Rh", "Rh", "Rh", "Rh", "Sc", "Sc", "Sc", "Sc", "Sc", "Sc", "Sc", "Sc", "Sc", "Rh", "Rh", "Rh", "Rh", "Rh", "Rh", "Rh", "Rh", "Rh", "Sc", "Sc", "Sc", "Sc", "Sc", "Sc", "Sc", "Sc", "Sc", "Rh", "Rh", "Rh", "Rh", "Rh", "Rh", "Rh", "Rh", "Rh", "Sc", "Sc", "Sc", "Sc", "Sc", "Sc", "Sc", "Sc", "Sc"], "cartesian_positions_angstrom": [[-6.159, 5.112, -17.142], [-4.368, 7.645, -17.112], [0.078, 8.246, -17.133], [2.755, 6.356, -17.104], [0.987, 3.836, -17.107], [5.46, 4.488, -17.099], [-3.499, 3.217, -17.101], [-0.789, 1.319, -17.094], [-1.725, 5.732, -17.117], [-1.27, 3.501, -15.549], [-4.008, 5.462, -15.512], [2.258, 8.541, -15.522], [5.015, 6.675, -15.46], [1.463, 1.66, -15.487], [3.252, 4.192, -15.457], [0.469, 5.994, -15.512], [-2.126, 7.963, -15.496], [-0.282, 10.458, -15.472], [2.545, 6.411, -13.88], [-3.706, 3.322, -13.881], [-1.999, 5.832, -13.798], [5.725, 4.482, -13.788], [-0.486, 1.276, -13.745], [0.055, 8.068, -13.687], [1.281, 3.658, -13.577], [-4.177, 7.886, -13.639], [-6.27, 4.806, -13.537], [-1.381, 3.559, -12.83], [0.315, 5.744, -12.656], [1.745, 1.465, -12.559], [-4.064, 5.408, -12.532], [-2.068, 8.006, -12.42], [3.484, 4.476, -12.57], [2.283, 8.364, -12.407], [-0.352, 10.429, -12.357], [5.105, 6.881, -12.404], [-0.022, 2.879, -10.765], [0.066, 5.928, -10.145], [-3.924, 5.668, -10.079], [-2.021, 7.23, -10.056], [2.111, 7.314, -10.089], [3.859, 5.537, -10.115], [-6.054, 6.856, -9.988], [-0.108, 11.136, -9.969], [5.96, 6.958, -9.86], [0.021, 4.317, -8.117], [1.993, 2.805, -8.071], [-3.988, 4.277, -8.04], [3.984, 4.246, -8.035], [-2.027, 8.53, -8.001], [2.058, 8.535, -7.991], [-2.013, 2.84, -8.001], [0.01, 9.853, -7.937], [2.007, 7.095, -6.02], [-2.007, 7.095, -6.02], [6.02, 7.095, -6.02], [-6.02, 7.095, -6.02], [-4.013, 5.676, -6.02], [0.0, 0.0, -6.02], [0.0, 5.676, -6.02], [4.013, 5.676, -6.02], [-4.013, 4.257, -4.013], [0.0, 9.932, -4.013], [0.0, 4.257, -4.013], [4.013, 4.257, -4.013], [-2.007, 8.514, -4.013], [2.007, 2.838, -4.013], [2.007, 8.514, -4.013], [-2.007, 2.838, -4.013], [-2.007, 7.095, -2.007], [-6.02, 7.095, -2.007], [2.007, 7.095, -2.007], [6.02, 7.095, -2.007], [-8.027, 5.676, -2.007], [4.013, 5.676, -2.007], [-4.013, 5.676, -2.007], [0.0, 5.676, -2.007], [0.0, 9.932, 0.0], [4.013, 4.257, 0.0], [-4.013, 4.257, 0.0], [0.0, 4.257, 0.0], [2.007, 2.838, 0.0], [-2.007, 2.838, 0.0], [-2.007, 8.514, 0.0], [2.007, 8.514, 0.0], [-6.02, 7.095, 2.007], [6.02, 7.095, 2.007], [-2.007, 7.095, 2.007], [2.007, 7.095, 2.007], [4.013, 5.676, 2.007], [0.0, 5.676, 2.007], [-8.027, 5.676, 2.007], [-4.013, 5.676, 2.007], [4.013, 4.257, 4.013], [0.0, 4.257, 4.013], [0.0, 9.932, 4.013], [-4.013, 4.257, 4.013], [-2.007, 2.838, 4.013], [2.007, 8.514, 4.013], [2.007, 2.838, 4.013], [-2.007, 8.514, 4.013], [6.02, 7.095, 6.02], [2.007, 7.095, 6.02], [-6.02, 7.095, 6.02], [-2.007, 7.095, 6.02], [0.0, 5.676, 6.02], [-4.013, 5.676, 6.02], [4.013, 5.676, 6.02], [0.0, 0.0, 6.02], [0.012, 9.884, 7.961], [-2.015, 8.57, 7.947], [3.974, 4.241, 7.993], [-3.99, 4.245, 8.022], [1.971, 2.846, 8.019], [2.038, 8.516, 8.02], [0.001, 4.286, 8.098], [-2.015, 2.809, 8.1], [-1.977, 7.22, 9.939], [-3.968, 5.789, 9.912], [-0.041, 11.23, 9.963], [-6.087, 6.997, 9.926], [3.911, 5.516, 10.072], [2.11, 7.237, 10.119], [5.967, 6.947, 10.104], [0.035, 5.811, 10.118], [-0.969, 3.561, 12.042], [-2.035, 8.07, 12.252], [3.667, 4.293, 12.288], [-0.01, 10.437, 12.305], [1.776, 1.731, 12.333], [-3.803, 5.424, 12.318], [2.367, 8.379, 12.414], [5.528, 6.987, 12.643], [0.535, 5.853, 12.658], [-5.919, 5.061, 13.604], [0.065, 8.202, 13.487], [-4.101, 7.727, 13.577], [5.848, 4.595, 13.586], [1.575, 3.84, 13.579], [-3.507, 3.363, 13.552], [-1.765, 5.868, 13.615], [3.303, 6.347, 13.689], [-0.226, 1.242, 13.654], [-0.975, 3.587, 15.186], [2.569, 8.566, 15.34], [-0.053, 10.466, 15.353], [3.554, 4.209, 15.359], [-1.882, 7.973, 15.352], [-3.694, 5.444, 15.354], [1.747, 1.677, 15.363], [0.825, 6.068, 15.362], [5.332, 6.754, 15.404], [-1.409, 5.756, 16.931], [1.265, 3.883, 16.929], [-3.19, 3.248, 16.944], [-0.494, 1.361, 16.951], [0.371, 8.273, 16.968], [3.052, 6.398, 16.965], [5.743, 4.51, 16.978], [-5.876, 5.125, 16.975], [-4.08, 7.66, 16.982], [-0.065, 10.498, 18.595], [1.712, 1.671, 18.594], [3.495, 4.192, 18.585], [2.607, 8.598, 18.582], [-3.636, 5.444, 18.58], [-1.852, 7.964, 18.588], [5.288, 6.718, 18.598], [-0.962, 3.559, 18.527], [0.82, 6.073, 18.58], [5.731, 4.503, 20.208], [-0.512, 1.353, 20.207], [1.263, 3.87, 20.2], [0.377, 8.289, 20.208], [-5.863, 5.137, 20.211], [-4.082, 7.654, 20.208], [3.048, 6.394, 20.203], [-3.189, 3.242, 20.2], [-1.409, 5.76, 20.194], [-0.062, 10.502, 21.844], [1.716, 1.669, 21.85], [3.492, 4.186, 21.82], [2.607, 8.604, 21.824], [-3.636, 5.45, 21.827], [-1.852, 7.976, 21.829], [5.279, 6.704, 21.829], [-0.959, 3.548, 21.804], [0.82, 6.078, 21.819]]}}], "notes_on_the_results": {"notes": ["at electron barriers under 0.28 eV the Fermi level is inside r²SCAN's own conduction band, whose electrons may hold the barrier up", "in all of its cells the two crystals have mixed, so the interface isn't abrupt: the barrier there is that of the mixed layer found, and not of the contact's own crystal and face, and the interface energy includes the heat of that reaction, as far as this thin cell and short search let it go", "the search could add or remove atoms at the chemical potentials given, as if from a reservoir, and the interface energy includes what that gained; had the two crystals been their only source, with pure elements left over, the same cells would give 0.96 J/m², or less if those elements reacted in turn"]}, "run_times": ["structure search with the learned potential PET-MAD, 5 runs (87 to 188 atoms): 354 to 965 s each on 16 vCPUs (AMD EPYC, Intel Xeon).", "r²SCAN relaxation in our DFT code, 3 runs (87 to 168 atoms): 97 to 410 s each on 16 vCPUs (Intel Xeon).", "r²SCAN single point in our DFT code (87 atoms): 604 s on 16 vCPUs (Intel Xeon).", "r²SCAN single point in our DFT code, 3 runs (138 to 188 atoms): 124 to 352 s each on 60 vCPUs (Intel Xeon).", "r²SCAN relaxation in our DFT code (188 atoms): 348 s on 60 vCPUs (Intel Xeon)."]}